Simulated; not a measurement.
{"formula": "Nd4MnOSe6", "space_group": "P6_3mc", "property": "dielectric response", "method": {"name": "r²SCAN finite displacements for the vibrations and the Born charges, by forces and Berry phases, and PBEsol+U (U = 3.9 eV on Mn) perturbation theory for the electronic permittivity, at 0 K, in its magnetic order", "program": "our DFT code", "known_error": "In our tests on magnetic insulators, nearly all with a U, PBEsol's electronic permittivity on its own structures was typically 17% above the measured one (17 crystals, whose mean errors ran from 5 to 40%), and in CrN, where it stood in as it does here, both permittivities were about 35% above those of one measured film, but no tested crystal had 4f in the core."}, "notes": ["The indices and the reflectance, at normal incidence, hold well below the gap and above the vibrations, and the polarisability is by Clausius and Mossotti's relation. A single permittivity is a mean over directions, and the single index and the reflectance follow from the mean electronic permittivity. The principal indices are listed lowest first, and the birefringence is their spread.", "Tensors have x along a and y in the plane of a and b, and a Born tensor is that of the atom at its site's listed position, with a row for each direction of the field. An element's sites are numbered in the structure's order.", "The listed frequencies are harmonic, at Γ and transverse, with each degenerate set given once. Stability away from Γ wasn't calculated.", "The static permittivity is for a cell that keeps its shape, so it leaves out any part from a piezoelectric strain.", "The remaining notes are on the crystal's structure and ground state.", "Nd is calculated as trivalent, with its 4f electrons held in the core, so their moment and levels are left out. Its PAW file is pslibrary's, regenerated with an added f projector that was set by agreement with VASP.", "r²SCAN can choose the wrong magnetic order, or give one to a crystal that really has none."], "caution": "Some of these results are doubtful; see the notes after them.", "structure": {"cell": {"a": 9.671, "c": 7.012}, "sites": [["Nd", "2b", "1/3", "2/3", 0], ["Nd", "6c", 0.2008, 0.7992, 0.454], ["Mn", "2a", 0, 0, 0.2851], ["O", "2b", "1/3", "2/3", 0.3355], ["Se", "6c", 0.1266, 0.8734, 0.0587], ["Se", "6c", 0.4689, 0.5311, 0.7381]], "relaxed_in": "r²SCAN", "starting_structure": "a measured one from the Crystallography Open Database"}, "values": {"static_permittivity": 23.5, "electronic_permittivity": 9.13, "ionic_permittivity": 14.4, "refractive_index": 3.02, "principal_refractive_indices": [3.005, 3.005, 3.053], "birefringence": 0.048, "reflectance_below_the_gap": 0.253, "electronic_polarisability_Å3_per_formula_unit": 49.5, "static_permittivity_tensor": [[23.9, 0, 0], [0, 23.9, 0], [0, 0, 22.7]], "electronic_permittivity_tensor": [[9.03, 0, 0], [0, 9.03, 0], [0, 0, 9.32]], "born_charges_e": [{"site": "Nd1", "mean": 4.49, "tensor": [[4.39, 0, 0], [0, 4.39, 0], [0, 0, 4.68]]}, {"site": "Nd2", "mean": 4.21, "tensor": [[4.35, -0.2, 0.31], [-0.2, 4.13, -0.18], [0.04, -0.02, 4.15]]}, {"site": "Mn", "mean": 2.49, "tensor": [[2.17, 0, 0], [0, 2.17, 0], [0, 0, 3.14]]}, {"site": "O", "mean": -3.47, "tensor": [[-3.41, 0, 0], [0, -3.41, 0], [0, 0, -3.59]]}, {"site": "Se1", "mean": -2.64, "tensor": [[-2.71, 0.17, -0.37], [0.17, -2.52, 0.22], [-0.09, 0.05, -2.69]]}, {"site": "Se2", "mean": -2.74, "tensor": [[-2.69, 0.03, -0.06], [0.03, -2.66, 0.03], [-0.21, 0.12, -2.87]]}], "infrared_active_frequencies_cm-1": [55, 80, 85, 86, 116, 122, 125, 130, 134, 137, 142, 155, 156, 169, 175, 184, 191, 381, 381], "permittivity_that_each_adds": [2.43, 0.02, 0.03, 0.0, 1.95, 0.12, 0.02, 3.67, 3.97, 0.37, 0.06, 0.49, 0.0, 0.0, 0.0, 0.3, 0.03, 0.58, 0.34], "other_optical_frequencies_cm-1": [23, 61, 68, 68, 72, 73, 88, 105, 107, 112, 115, 123, 133, 136, 140, 151, 158, 159, 160, 162, 168, 169, 175, 178, 208, 378, 385], "highest_polar_longitudinal_frequency_cm-1": 406}, "ground_state": {"method": "r²SCAN", "program": "our DFT code", "energy_above_hull_meV_per_atom": 18, "magnetic_order_without_4f_moments": "antiferromagnetic"}, "notes_on_the_results": {"notes": ["Perturbation theory here doesn't take r²SCAN with spin, so the electronic permittivity is PBEsol+U's, on the same structure. HSE06 gave no electronic permittivity. The response to a field didn't converge with the k-points of our usual mesh, and no finer one was run. So PBEsol stood in for HSE06, with a U of 3.9 eV on Mn. In our tests PBEsol+U's value was 8 to 34% above HSE06's in seven magnets, and 81% in one with a narrow gap, so it doesn't compare well with another crystal's in HSE06.", "Of the 14.4 that the ions add to the mean permittivity, 3.97 comes from the vibration at 134 cm⁻¹ (kinetic energy 64% Se and 31% Nd), 3.67 from that at 130 cm⁻¹ (53% Se, 27% Nd and 20% Mn) and 2.43 from that at 55 cm⁻¹ (67% Nd and 32% Se). The polar vibrations' mean frequency, weighted by what each adds and taken over inverse squares, is 99 cm⁻¹.", "The lowest optical vibration's kinetic energy is 72% Nd and 28% Se, and the highest one's 96% O.", "For comparison, the crystal was relaxed again and calculated wholly in PBEsol, with a U of 3.9 eV on Mn. Its volume there is 3.5% smaller. Its gap on the k-mesh is then 1.97 eV. That gives a mean electronic permittivity of 9.36 and a static one of 22.5, with the lowest vibration at 24 cm⁻¹. That relaxation, and any run in PBEsol with phonons or Berry phases, count in this record's times, but not in its values.", "A separate calculation in HSE06, on the structure that is given, and free to go on to a finer k-mesh, gave a mean electronic permittivity of 7.62.", "The remaining notes are on the crystal's structure and ground state.", "Without a U, the gap in r²SCAN of a compound with moments on an open d shell can be several times too narrow."]}, "run_times": {"this_property": ["Our DFT code, r²SCAN finite-difference Γ-point phonons with their ground state (24 atoms, 36 k-points, spin-polarised): 21 min on 16 vCPUs (AMD EPYC).", "Our DFT code, r²SCAN single point with Berry-phase polarisation (24 atoms, 36 k-points, spin-polarised): 93 s on 4 vCPUs (AMD EPYC).", "Our DFT code, r²SCAN single point with Berry-phase polarisation, 18 runs (24 atoms, 36 k-points, spin-polarised): 37 to 61 s each on 16 vCPUs (AMD EPYC), summing to 14 min.", "Our DFT code, HSE06 single point (24 atoms, 12 k-points, spin-polarised): 5.5 min on 16 vCPUs (AMD EPYC).", "Our DFT code, HSE06 DFPT permittivity and Born charges with their ground state (24 atoms, 12 k-points, spin-polarised): 27 min on 32 vCPUs (AMD EPYC).", "Our DFT code, PBEsol+U single point (24 atoms, 36 k-points, spin-polarised): 2.1 min on 4 vCPUs (Intel Xeon).", "Our DFT code, PBEsol+U single point, 2 runs (24 atoms, 96 k-points, spin-polarised): 57 to 60 s each on 16 vCPUs (AMD EPYC).", "Our DFT code, PBEsol+U single point with band energies, 4 runs (24 atoms, 96 k-points, spin-polarised): from 1.8 min to 2.3 min (both of those: bands at 50 k-points) on 16 vCPUs (AMD EPYC), summing to 8.2 min.", "Our DFT code, PBEsol+U DFPT permittivity and Born charges with their ground state (24 atoms, 12 k-points, spin-polarised): 2.9 min on 16 vCPUs (AMD EPYC).", "Our DFT code, PBEsol+U DFPT permittivity and Born charges with their ground state (24 atoms, 36 k-points, 288-point k-mesh for the field's response in a reduced basis, spin-polarised): 12 min on 32 vCPUs (Intel Xeon).", "Our DFT code, PBEsol+U relaxation (24 atoms, 36 k-points, spin-polarised, 8 steps): 4.3 min on 16 vCPUs (AMD EPYC).", "Our DFT code, PBEsol+U DFPT Γ-point phonons, permittivity and Born charges with their ground state (24 atoms, 36 k-points, spin-polarised): 66 min on 32 vCPUs (AMD EPYC).", "Together these used 72 vCPU-hours."]}}